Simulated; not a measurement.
{"step": "CH3C(C)CH* → CH3C(C)C* + H*", "face": "Ir(111)", "about": "Part of a network of reactions for the thermal atomic layer deposition of Ir on itself. The slab was cut from the crystal at rev-vdW-DF2's lattice (a = 3.859 Å), and is 11.1 Å thick, with its lowest 67% of atoms held. In rev-vdW-DF2's tests of this slab with Cl, CO and an adatom, a finer k-mesh than the energies' moved an energy of adsorption by up to 0.02 eV (1.0%), a wider cell (where the site was the same) by 0.05 eV (2.3%), and more held layers by 0.06 eV (2.9%), where the percentages are of those energies' mean size.", "method": "Plane-wave PAW DFT in our DFT code. rev-vdW-DF2 made the structures and vibrations, from starts that learned potentials proposed, and r²SCAN+rVV10, optB88-vdW and RPBE are single points on those structures. optB88-vdW is close kin to rev-vdW-DF2, so their agreement shows little, and RPBE has no dispersion, so it binds large fragments too weakly. A star marks what is adsorbed. Each fragment is alone in its cell on a clean face, where a film that grows is crowded and rough. Energies are electronic, with no zero-point energy unless they say so. The slab is Ir96, with its lowest 64 atoms held, in a cell of 1.03 nm² by 27.5 Å, with a dipole correction. Its k-mesh is 2×2 shifted for structures and 3×3 shifted for energies, which are extrapolated from a Gaussian smearing of 0.2 eV. Each energy had a search for lower electronic states. rev-vdW-DF2's also tested for a magnet, and the other methods have spin only where it found one. Wavenumbers are with the slab held still, so by the reduced mass the stretch of a bond to one of its atoms is too low, by up to about half where that atom is much the lighter. Reactants and products are each at their lowest found, and apart, from runs that aren't among those timed here. Atoms count as bonded within 1.22 times the sum of their covalent radii plus 0.1 Å, and hollows of different stacking aren't told apart.", "search": "The learned potential PET-MAD began 18 scans and 40 guesses with the bonds half made, and refined the lowest, which it also tried at 24 other places. Another learned potential climbed from 32 copies of the lowest tops. DFT tried 3 of the lowest paths, and a lower one may exist. Moves between sites and conformers are taken to be faster than the step. One calculator jumped between all these structures, which is the likely cause of any warning on its trajectory's energy.", "known_errors": ["Against 15 barriers of small molecules on Ru, Rh, Ir and NiAl, derived from measurements (three are those of functionals that match molecular beams, one of them RPBE), the mean absolute error was 0.41 eV (46% of the mean size) in rev-vdW-DF2, 0.50 (55%) in r²SCAN+rVV10, 0.35 (39%) in optB88-vdW and 0.16 (18%) in RPBE. On average rev-vdW-DF2 put the 7 from the gas 0.56 eV (77%) too low, the 5 splittings on the surface 0.29 eV (31%) too low and the 3 recombinations 0.28 eV (22%) too high. In rev-vdW-DF2, 29 differences between them of over 0.2 eV (0.87 on average) were 58% off, and 86% had the right sign. So rev-vdW-DF2 missed our pass mark (0.2 eV and 25%, with differences under 50% off and 85% right in sign). RPBE met it. Trends between faces are barely tested. No measured case had a halogen, a precursor or a large ligand, or was on Mo or a silicide.", "A random 162 steps were searched again on PET-MAD alone, about three times as hard and from another seed. In rev-vdW-DF2 its top was over 0.1 eV lower (about 14% of a typical barrier) in 24, and that much higher in 11. Only 10 of the lower ones were converged saddles that lead to the products, and those were at most 0.5 eV lower.", "As a test of the program alone, VASP made r²SCAN+rVV10 single points on the same structures for 1099 steps of smaller fragments without spin. Its barriers differed from our DFT code's by a mean 0.004 eV (0.6% of their mean size), and by at most 0.03."], "outcome": "The top is a saddle that was converged on DFT's forces, with a negative curvature along its mode. DFT relaxations from its two sides gave the structures before and after it. Those could stop at 0.05 eV/Å, so either may be a shelf and no true minimum.", "top_above_the_reactants_eV": {"rev-vdW-DF2": 0.85, "r²SCAN+rVV10": 0.83, "optB88-vdW": 0.94, "RPBE": 0.92, "range": "0.11 eV, 12% of their mean size (0.11 eV without RPBE)"}, "reaction_energy_eV": {"rev-vdW-DF2": 0.35, "r²SCAN+rVV10": 0.31, "optB88-vdW": 0.4, "RPBE": 0.4, "range": "0.09 eV, 25% of their mean size (0.09 eV without RPBE)", "signs": "agree"}, "rates": {"about": "By transition-state theory, at kT/h over the highest in free energy of the top and the two sides, with no tunnelling, diffusion or count of equivalent paths. Where two fragments meet, a constant is per site, and is to be multiplied by both coverages. The adsorbate's atoms vibrate harmonically on a rigid slab, with imaginary modes and those under 50 cm⁻¹ raised to that, which understates the entropy of what is loosely bound.", "°C": [200, 300, 400], "forward": {"rev-vdW-DF2_zero_point_change_to_the_top_eV": -0.16, "rev-vdW-DF2_prefactor_over_the_top_at_300_°C_per_s": "6.5e+12", "log10_rate_constant_per_s": {"rev-vdW-DF2": [5.3, 6.7, 7.7], "r²SCAN+rVV10": [5.5, 6.9, 7.8], "optB88-vdW": [4.4, 5.9, 7.0], "RPBE": [4.6, 6.1, 7.1], "range": [1.1, 1.0, 0.8], "range_without_RPBE": [1.1, 1.0, 0.8]}}, "backward": {"rev-vdW-DF2_zero_point_change_to_the_top_eV": -0.03, "rev-vdW-DF2_prefactor_over_the_top_at_300_°C_per_s": "6.0e+12", "log10_rate_constant_per_s": {"rev-vdW-DF2": [7.7, 8.6, 9.2], "r²SCAN+rVV10": [7.5, 8.4, 9.1], "optB88-vdW": [7.3, 8.3, 9.0], "RPBE": [7.5, 8.4, 9.1], "range": [0.4, 0.3, 0.2], "range_without_RPBE": [0.4, 0.3, 0.2]}}}, "in_rev-vdW-DF2": {"apart": {"CH3C(C)CH*": "C to 3 Ir; C to 1 Ir; C to 2 Ir", "CH3C(C)C*": "C to 3 Ir (×2); C to 1 Ir", "H*": "H to 1 Ir"}, "along_the_path": {"before": {"eV_against_the_top_on_the_structures_mesh": -0.83, "parting_C3–H4_Å": 1.1, "bonded": "C to 3 Ir; C to 1 Ir; C to 2 Ir"}, "top": {"eV_against_the_top_on_the_structures_mesh": 0.0, "parting_C3–H4_Å": 1.54, "bonded": "C to 3 Ir (×2); C to 1 Ir; H to 1 Ir"}, "after": {"eV_against_the_top_on_the_structures_mesh": -0.49, "parting_C3–H4_Å": 2.52, "bonded": "C to 3 Ir (×2); C to 1 Ir; H to 1 Ir"}}, "at_the_top": {"bonds_to_the_slab_Å": {"C1–Ir(s)": [1.99, 2.08, 2.1], "C2–Ir(s)": [2.15], "C3–Ir(s)": [1.98, 2.11, 2.17], "H4–Ir(s)": [1.7]}, "own_bonds_Å": {"C1–C2": 1.48, "C2–C3": 1.48, "C2–C5": 1.49, "C5–H6": 1.1, "C5–H7": 1.1, "C5–H8": 1.1}, "bader_charge_e": -0.56, "bader_charges_e": {"C1": -0.37, "C2": -0.02, "C3": -0.33, "H4": 0.01, "C5": 0.04, "H6": 0.03, "H7": 0.03, "H8": 0.04}, "work_function_eV": {"clean": 5.75, "with_it": 5.03}, "d_band_centre_of_the_bonded_atoms_when_clean_eV": -2.13, "largest_move_of_a_slab_atom_Å": 0.2, "wavenumbers_cm-1": "917i 138 174 189 332 346 439 455 532 553 623 658 856 939 1004 1128 1259 1353 1415 1420 1794 2940 3002 3028", "structure_Å": "C1 0.00 0.00 1.31; C2 1.20 -0.46 2.04; C3 2.41 0.05 1.37; H4 3.67 -0.70 1.85; C5 1.19 -1.40 3.20; H6 1.17 -0.83 4.14; H7 2.08 -2.04 3.19; H8 0.29 -2.04 3.16; Ir(s) -1.49 -0.89 0.17; Ir(s) -0.14 1.55 0.07; Ir(s) 1.25 -1.01 -0.04; Ir(s) 2.60 1.55 0.09; Ir(s) 3.97 -0.89 0.20"}}, "run_times": ["a search for a fragment's poses with the learned potential PET-MAD (104 atoms): 646 s on 16 vCPUs (AMD EPYC).", "a search for a step's saddles with the learned potential PET-MAD (104 atoms): 824 s on 16 vCPUs (AMD EPYC).", "rev-vdW-DF2 search for a saddle and its ends in our DFT code, with the learned potential PET-MAD choosing the steps, 2 runs (104 atoms): 968 to 1,077 s each on 16 vCPUs (AMD EPYC).", "rev-vdW-DF2 relaxation of a slab in our DFT code (96 atoms): 58 s on 16 vCPUs (AMD EPYC).", "rev-vdW-DF2 single point on a slab in our DFT code, with a search for lower electronic states, 3 runs (96 to 104 atoms): 30 to 574 s each on 16 vCPUs (AMD EPYC).", "r²SCAN+rVV10 single point on a slab in our DFT code, with a search for lower electronic states, 2 runs (96 to 104 atoms): 206 to 300 s each on 16 vCPUs (AMD EPYC).", "optB88-vdW single point on a slab in our DFT code, with a search for lower electronic states, 2 runs (96 to 104 atoms): 52 to 88 s each on 16 vCPUs (AMD EPYC).", "RPBE single point on a slab in our DFT code, with a search for lower electronic states, 2 runs (96 to 104 atoms): 39 to 133 s each on 16 vCPUs (AMD EPYC).", "searches for saddles and their ends with a learned potential, and not DFT (104 atoms): 15 s on one shared H100.", "rev-vdW-DF2 force constants of an adsorbate by finite differences in our DFT code, 2 runs (104 atoms): 895 to 951 s each on 16 vCPUs (AMD EPYC)."]}